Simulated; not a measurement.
{"formula": "Y10RuGa3", "space_group": "P6_3/mmc", "property": "Mössbauer parameters", "of": {"nucleus": "99Ru"}, "method": {"name": "r²SCAN", "program": "dft", "known_error": "In our tests its isomer shifts missed 11 measured ones by 0.06 mm/s on average, of a range of 1.9."}, "notes": ["The parameters are for atoms at rest. Velocities are for the γ ray of 89.4 keV. The coupling is eQVzz, for the excited level's tabulated quadrupole moment Q of +231 mb (Stone, IAEA, INDC(NDS)-0833, 2021).", "The isomer shift is against Ru metal, from the density at the nucleus by a straight line that is fitted to the measured shifts of 11 sites. Four of those are complex ions, which we calculated in salts of our own choice. We haven't compared this nucleus's calculated couplings with measured ones."], "structure": {"cell": {"a": 9.671, "c": 9.335}, "sites": [["Y", "2a", 0, 0, 0], ["Y", "6h", 0.5404, 0.0808, 0.25], ["Y", "12k", 0.2078, 0.4156, 0.0592], ["Ru", "2c", "1/3", "2/3", 0.25], ["Ga", "6h", 0.8786, 0.7572, 0.25]], "relaxed_in": "r²SCAN", "starting_structure": "a guess, made by putting other elements into another crystal's structure, and relaxing or resizing it with learned potentials"}, "values": {"sites": {"Ru": {"isomer_shift_mm_per_s": 0.36, "quadrupole_coupling_mm_per_s": 0.75, "Vzz_1e21_V_per_m2": 9.67, "asymmetry": 0, "Vzz_axis": "along c"}}}, "ground_state": {"method": "r²SCAN", "program": "dft", "energy_above_hull_meV_per_atom": 39, "magnetic_order": "none"}, "notes_on_the_results": {"notes": ["By Löwdin's projections, Ru's d orbitals hold 7.61 electrons, and dxy + dx²−y² − (dxz + dyz)/2 − dz² is −0.06, with z along the axis of Vzz. These counts move charge from anions to cations, so they compare only between sites with like neighbours, and to about 0.03 electron. A positive imbalance makes Vzz more positive, but uneven p orbitals, which aren't counted, often outweigh it."]}, "run_times": {"this_property": ["r²SCAN single point with electric field gradients, 2 runs (28 atoms): 8 s (5×5×5 k-mesh) and 11 s (162 k-points) on 16 vCPUs (AMD EPYC).", "r²SCAN single point (28 atoms, 150 k-points): 43 s on 16 vCPUs (Intel Xeon).", "Together these used 17 vCPU-minutes."]}}